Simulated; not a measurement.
{"formula": "GaP", "space_group": "F-43m", "property": "relaxed structure and ground state", "method": {"name": "MS2", "program": "VASP 6.6.1", "in_general": "The crystal is relaxed with density functional theory in VASP, a plane-wave PAW code, using MS2, a meta-GGA functional, with spin. DFT starts from a learned potential's guess (PET-MAD or PET-OMat) where that lies near the starting structure, and from the starting structure too where the guess goes far. A few collinear magnetic orders are tried wherever a moment survives, and the relaxation keeps the starting symmetry unless such an order lowers it. All this is at 0 K, for perfectly ordered crystals, without zero-point energy, spin–orbit coupling, a Hubbard U or long-range dispersion forces. VASP gives the energies, forces and stresses, and our own optimiser moves the atoms and the cell, with the stress corrected for the finite cutoff. In our tests, runs on one structure settled in states up to 0.17 eV per atom apart, and volumes were up to 8% too small."}, "structure": {"cell": {"a": 5.459}, "sites": [["Ga", "4a", 0, 0, 0], ["P", "4c", 0.25, 0.25, 0.25]], "relaxed_in": "MS2", "starting_structure": "a measured one from the Crystallography Open Database", "before_relaxation": {"space_group": "F-43m", "cell": {"a": 5.45}, "sites": [["Ga", "4a", 0, 0, 0], ["P", "4c", 0.25, 0.25, 0.25]]}}, "values": {"volume_Å3_per_atom": 20.33, "density_g_per_cm3": 4.11, "formation_energy_eV_per_atom": -0.421, "band_gap_eV": 1.89, "least_direct_gap_eV": 2.35, "magnetic_order": "none"}, "measured": ["Measured at an unlisted temperature: a = 5.450 Å (Wyckoff, Crystal Structures, volume 1, 1963; COD 9008846). The relaxed volume is 0.5% larger."], "notes_on_the_results": {"notes": ["Relaxed GaP: space group F-43m, 2 atoms in the primitive cell, 20.33 Å³ per atom, 4.11 g/cm³", "Neighbours: Ga has 4 P at 2.36 Å [GaP₄ tetrahedron]. P has 4 Ga at 2.36 Å. The shortest Ga–Ga distance is 3.86 Å.", "Formation energy: −0.421 eV per atom, from α-Ga (space group Cmce) and black P (space group Cmce; measured enthalpies usually start from red P or else from white P, which lies higher).", "Magnetism: no moments survive from a start with parallel spins.", "Band gap (MS2): 1.89 eV, indirect, from Γ to a point near k = (0.85, 0, 0). The least direct gap is 2.35 eV, at Γ. Here k is in the reciprocal axes of the conventional cell."]}, "run_times": {"this_calculation": ["VASP, MS2 single point, 2 runs (2 atoms): 34 s (5×5×5 k-mesh, spin-polarised, light settings) and 65 s (8×8×8 k-mesh) on 4 vCPUs (AMD EPYC).", "The learned potential PET-OMat, finite-difference Hessian to precondition DFT's relaxation (2 atoms): 13 s on 4 vCPUs (AMD EPYC).", "VASP, MS2 relaxation (2 atoms, 5×5×5 k-mesh, 3 steps): 2.1 min on 4 vCPUs (AMD EPYC).", "VASP, MS2 single point with band energies (2 atoms, 6×6×6 k-mesh, bands at 76 k-points): 87 s on 4 vCPUs (AMD EPYC).", "Together these used 22 vCPU-minutes."]}}